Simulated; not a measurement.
{"formula": "Tl2CuCoF6", "space_group": "I4/mmm", "property": "relaxed structure and formation energy", "method": {"name": "r²SCAN+U (U = 2.3 eV on Co)", "program": "our DFT code", "known_error": "On oxides and halides with a U in our tests, it missed measured formation enthalpies by 0.03 eV per atom and volumes by 1% on average. Its competing phases and elements may have used any of our builds. Put on one zero, their energies agreed within 0.13 meV per atom in nine of ten, but about one magnetic run in fifty ended in another state."}, "notes": ["A learned potential took the relaxation's first steps, and DFT finished it. No distortion of lower symmetry was looked for, except any that an order of spins or orbitals brings, so the crystal may be unstable against one.", "The values with spin–orbit coupling rest on a further run, with no atom moved and the spins started along c. All the others leave it out. In our tests on six compounds, our DFT code and VASP differed by 0.01 eV per atom on average in the coupling's effect on the formation energy.", "The hull is built from a list of measured and predicted phases of these elements, in the same method. Most of those were relaxed by a learned potential and then loosely by DFT, which in a few left the potential's cell as it was.", "The energies of the metals with a U, and of O₂, F₂ and Cl₂, each have a shift that is fitted to measured formation enthalpies.", "In our tests on fluorides of Cr and Co, the method favoured the metal's higher valence by about 0.2 eV per metal atom, which bears on the energy above the hull.", "A label such as F1 counts that element's sites, in the structure's order.", "The formation energy is relative to hcp Tl, fcc Cu, Co's fitted energy and F₂'s fitted energy.", "Our list of phases has no other structure of this formula, so none was compared.", "r²SCAN+U can choose the wrong magnetic order, or give one to a crystal that really has none."], "caution": "Some of these results are doubtful; see the notes after them.", "structure": {"cell": {"a": 5.919, "c": 8.025}, "sites": [["Tl", "4d", 0, 0.5, 0.25], ["Cu", "2a", 0, 0, 0], ["Co", "2b", 0, 0, 0.5], ["F", "4e", 0, 0, 0.2361], ["F", "8h", 0.2567, 0.2567, 0]], "relaxed_in": "r²SCAN+U (U = 2.3 eV on Co)", "before_relaxation": {"source": "a calculated one from the Alexandria database", "space_group": "I4/mmm", "cell": {"a": 5.983, "c": 8.322}, "sites": [["Tl", "4d", 0, 0.5, 0.25], ["Cu", "2a", 0, 0, 0], ["Co", "2b", 0, 0, 0.5], ["F", "4e", 0, 0, 0.2294], ["F", "8h", 0.261, 0.261, 0]]}}, "values": {"formation_energy_eV_per_atom": -2.049, "energy_above_hull_meV_per_atom": 18, "band_gap_eV": 0.37, "gap_is_direct": true, "least_direct_gap_eV": 0.37, "density_g_per_cm3": 7.62, "volume_Å3_per_atom": 14.06, "magnetic_order": "ferrimagnetic", "kind_of_order_is_decided_in_this_method": true, "net_moment_μB_per_formula_unit": 2.0, "formation_energy_with_spin_orbit_eV_per_atom": -2.009, "band_gap_with_spin_orbit_eV": 0.36, "dimensions_of_bonding": 3, "is_polar": false, "nearest_neighbours_Å": {"Cu–F": 1.89, "Co–F": 2.04, "Tl–F": 2.9}, "neighbours": {"Tl": "12 F (8 at 2.90 and 4 at 2.96 Å) [TlF₁₂ cuboctahedron]", "Cu": "6 F (2 at 1.89 and 4 at 2.15 Å, the nearest two 180° apart) [CuF₆ octahedron, uneven bonds]", "Co": "6 F (4 at 2.04 and 2 at 2.12 Å) [CoF₆ octahedron]", "F1": "1 Cu at 1.89 Å, 1 Co at 2.12 Å (Cu–F–Co 180°) and 4 Tl at 2.96 Å", "F2": "1 Co at 2.04 Å, 1 Cu at 2.15 Å (Co–F–Cu 180°) and 4 Tl at 2.90 Å"}, "shortest_distances_of_other_pairs_Å": {"Tl–Cu": 3.58, "Tl–Co": 3.58}, "lowest_mixture_of_other_formulas": [{"formula": "TlCoF3", "space_group": "Pm-3m", "share_of_atoms": 0.5, "formation_energy_eV_per_atom": -2.211, "structure_is_from": "the Materials Project"}, {"formula": "TlCuF3", "space_group": "I4/mcm", "share_of_atoms": 0.5, "formation_energy_eV_per_atom": -1.922, "structure_is_from": "our own calculations"}], "energy_above_that_mixture_meV_per_atom": 18}, "notes_on_the_results": {"notes": ["Through its 12 F, Tl shares faces with 6 Tl, 4 Cu and 4 Co, and corners with 12 Tl. Through its 6 F, Cu shares faces with 8 Tl, and corners with 6 Co. Through its 6 F, Co shares faces with 8 Tl, and corners with 6 Cu.", "Occupations of the d shells' natural orbitals, out of 1 for each spin, with U = 2.3 eV on Co: Co, majority 1.00 × 3, 0.99, 0.98 and minority 1.00 × 2, 0.10, 0.07, 0.03.", "The electrons with a U may settle in several states, and this is the lowest that a search found in this cell. The orbitals with a U have less symmetry than the starting structure, and the atoms were free to follow.", "The band gap is direct, at the zone-boundary point k = (0, 0, 1). Both edges of the gap belong to the majority spin. The valence bands are as high at Γ, to within 0.01 eV. Here k is in the reciprocal axes of the conventional cell.", "Spin–orbit coupling changes the gap by at most a third, and on average narrows the direct gaps by under a third of the least one, so the bands are taken not to be inverted by it.", "The crystal has moments on Cu, which has no U, and in our tests on such compounds the gap in r²SCAN+U was typically a third of HSE06's."]}, "run_times": {"relaxation_and_ground_state": ["The learned potential PET-OMat, first guess at the structure, which DFT may not use (10 atoms): 11 s on 4 vCPUs (AMD EPYC).", "Our DFT code, r²SCAN+U single point (10 atoms, 75 k-points, spin-polarised): 28 s on 4 vCPUs (Intel Xeon).", "Our DFT code, r²SCAN+U search for the lowest filling of the orbitals, 3 runs (10 atoms, 16 k-points, spin-polarised, light settings): 23 s to 2.9 min each on 4 vCPUs (Intel Xeon), summing to 5.7 min.", "Our DFT code, r²SCAN+U single point, 11 runs (10 atoms): from 8 s (75 k-points, light settings) to 59 s (4×4×4 k-mesh, spin-polarised) on 4 vCPUs (Intel Xeon), summing to 5.0 min.", "Our DFT code, r²SCAN+U single point, 6 runs (spin-polarised): from 7 s (20 atoms, 48 k-points, light settings) to 22 s (10 atoms, 384 k-points) on 16 vCPUs, summing to 75 s.", "Our DFT code, r²SCAN+U relaxation (10 atoms, 5×5×5 k-mesh, spin-polarised, 8 steps): 1.9 min on 4 vCPUs (Intel Xeon).", "Our DFT code, r²SCAN+U relaxation, 5 runs (10 atoms, spin-polarised): from 17 s (300 k-points, 2 steps) to 27 s (5×5×5 k-mesh, 6 steps) on 16 vCPUs (Intel Xeon), summing to 1.9 min.", "Our DFT code, r²SCAN+U single point with band energies, 2 runs (10 atoms, 300 k-points, spin-polarised): 13 s (bands at 23 k-points) and 25 s (bands at 240 k-points) on 16 vCPUs (Intel Xeon).", "Our DFT code, r²SCAN+U single point with band energies (10 atoms, 75 k-points, bands at 18 k-points, spin-polarised): 26 s on 4 vCPUs (Intel Xeon).", "Our DFT code, r²SCAN+U+SOC single point with band energies, 2 runs (10 atoms, 75 k-points): 10 s (bands at 18 k-points) and 27 s (with a search for the band edges over many further k-points) on 16 vCPUs.", "Together these used 2.1 vCPU-hours."]}}